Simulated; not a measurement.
{"formula": "C8H9N3O2S2", "space_group": "P-1", "property": "Bader charges", "method": {"name": "r²SCAN+rVV10, with Bader's analysis of the density", "program": "our DFT code", "known_error": "In our tests on over 100 crystals, our DFT code's and VASP's mean charges of an element differed by 0.01 e in the median, and by about 0.3 e at most, in perchlorates, where our DFT code's match a calculation with all the electrons."}, "notes": ["Sites are numbered by element in the order of the structure's list, and are given only where an element's atoms differ by 0.05 e or more.", "A Bader charge is not an oxidation state: in a salt it's usually smaller, and in an alloy it also counts how the atoms share the space.", "Our own script averages the atoms' charges, and gives any maximum of the density on a bond between two like atoms of a non-metal or metalloid to those atoms.", "The remaining notes are on the crystal's structure and ground state.", "In a crystal of molecules, the gap in r²SCAN+rVV10 was typically 35 to 45% narrower than by G₀W₀ in our tests."], "values": {"mean_charges_e": {"C": 0.33, "H": 0.1, "O": -1.39, "N": -1.39, "S": 1.69}, "charges_of_unlike_sites_e": {"C1": -0.15, "C2": 1.09, "C3": -0.17, "C4": 0.62, "C5": 0.52, "C6": 0.03, "C7": 0.41, "C8": 0.29, "H1": 0.08, "H2": 0.08, "H3": 0.08, "H4": 0.14, "H5": 0.08, "H6": 0.12, "H7": 0.09, "H8": 0.15, "H9": 0.09, "N1": -1.55, "N2": -1.29, "N3": -1.34, "S1": 0.13, "S2": 3.26}, "mean_basin_volumes_Å3": {"C": 9.1, "H": 5.9, "O": 18.4, "N": 14.6, "S": 14.4}}, "structure": {"cell": {"a": 7.182, "b": 8.066, "c": 8.385, "alpha": 82.89, "beta": 81.84, "gamma": 82.94}, "sites": [["C", "2i", 0.138, 0.2514, 0.0644], ["C", "2i", 0.2017, 0.4143, 0.3239], ["C", "2i", 0.2693, 0.7028, 0.4492], ["C", "2i", 0.2685, 0.5401, 0.5369], ["C", "2i", 0.2936, 0.8394, 0.5237], ["C", "2i", 0.3035, 0.53, 0.7004], ["C", "2i", 0.3304, 0.669, 0.7672], ["C", "2i", 0.3419, 0.9708, 0.7603], ["H", "2i", 0.0445, 0.3647, 0.0363], ["H", "2i", 0.0761, 0.1429, 0.0382], ["H", "2i", 0.243, 0.9706, 0.8712], ["H", "2i", 0.2867, 0.9657, 0.4619], ["H", "2i", 0.2772, 0.2575, -0.0057], ["H", "2i", 0.3096, 0.4087, 0.7714], ["H", "2i", 0.3084, 0.0845, 0.6807], ["H", "2i", 0.3569, 0.6662, 0.8917], ["H", "2i", 0.4855, 0.9635, 0.7903], ["O", "2i", 0.067, 0.8474, 0.2248], ["O", "2i", 0.4031, 0.771, 0.1438], ["N", "2i", 0.1907, 0.5449, 0.2129], ["N", "2i", 0.2385, 0.4006, 0.4776], ["N", "2i", 0.3222, 0.8235, 0.6799], ["S", "2i", 0.1581, 0.2181, 0.2768], ["S", "2i", 0.231, 0.7275, 0.2452]], "relaxed_in": "r²SCAN+rVV10", "starting_structure": "a measured one from the Crystallography Open Database"}, "ground_state": {"method": "r²SCAN+rVV10", "program": "our DFT code", "energy_above_hull_meV_per_atom": 252, "magnetic_order": "none"}, "notes_on_the_results": {"notes": ["The remaining notes are on the crystal's structure and ground state.", "Its volume ends 6% smaller than in the measured structure from which it began. The calculation leaves out thermal and zero-point expansion."]}, "run_times": {"this_property": ["Our DFT code, r²SCAN+rVV10 single point with Bader charges (48 atoms, 96 k-points): 32 s on 16 vCPUs (AMD EPYC)."]}}